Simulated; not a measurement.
{"fragment": "COOH", "formula": "CHO2", "covered_by": "CO*, 10 in the cell, or 9.4 a nm²", "face": "Rh(211)", "about": "Part of a network of reactions for the thermal atomic layer deposition of Rh on itself. The slab was cut from the crystal at rev-vdW-DF2's lattice (a = 3.811 Å), and is 8.4 Å thick, with its lowest 50% of atoms held. It has (111) terraces three atoms wide, between (100) steps. In rev-vdW-DF2's tests of this slab with Cl, CO and an adatom, a finer k-mesh than the energies' moved an energy of adsorption by up to 0.02 eV (1.3%), a wider cell (where the site was the same) by 0.006 eV (0.4%), and more held layers by 0.03 eV (1.7%), where the percentages are of those energies' mean size. The clean slab has no moment in rev-vdW-DF2, but r²SCAN+rVV10 has a magnetic state that is 2 meV an atom lower, which isn't used.", "method": "Plane-wave PAW DFT in our DFT code. rev-vdW-DF2 made the structures and vibrations, from starts that learned potentials proposed, and r²SCAN+rVV10, optB88-vdW and RPBE are single points on those structures. optB88-vdW is close kin to rev-vdW-DF2, so their agreement shows little. RPBE has no dispersion, so it binds large fragments too weakly, to the slab and to each other. A star marks what is adsorbed. Energies are electronic, with no zero-point energy unless they say so. PET-MAD ran with D3 dispersion. The slab is Rh72, with its lowest 36 atoms held, in a cell of 1.07 nm² by 25 Å, with a dipole correction. Its k-mesh is 2×2 shifted for structures and 3×3 for energies, which are extrapolated from a Gaussian smearing of 0.2 eV. Each energy had a search for lower electronic states. rev-vdW-DF2's also tested for a magnet, and the other methods have spin only where it found one. In a bond or a structure the slab's atoms are marked (s) and the layer's (l), and z is from the slab's highest atom under the layer alone. Atoms count as bonded within 1.22 times the sum of their covalent radii plus 0.1 Å, and hollows of different stacking aren't told apart. Wavenumbers are with the slab held still, so by the reduced mass the stretch of a bond to one of its atoms is too low, by up to about half where that atom is much the lighter. The layer is held still too, so the stretch of a heavy atom's bond to one of its light atoms can be several times too low. The layer's copies are spectators, and whatever the equation names is added to them. Every structure has that same count, which stay whole on the slab but are arranged anew, and its energy is taken against the layer alone, as its own search arranged it, which needn't be the lowest way. What is added can squeeze the spectators into the rest of a small cell, which can cost more than on a wide face at this coverage. Only a metal atom that is added, bare or in a complex, may bond to spectators, and not if one of its ligands is their like. Any other bond to one counts as another species, and so as another step. Whether such a layer would form, or last at a process's temperature, isn't tested here.", "the_layer_alone_in_rev-vdW-DF2": {"copies_by_their_bonds": {"C to 2 Rh": 7, "C to 1 Rh": 2, "C to 3 Rh": 1}}, "known_errors": ["Against 9 binding energies of H, O and small molecules on Ru, Rh and Ir, derived from measurements, the mean absolute error was 0.33 eV (29% of the mean size) in rev-vdW-DF2, 0.49 (43%) in r²SCAN+rVV10, 0.33 (29%) in optB88-vdW and 0.29 (25%) in RPBE. In rev-vdW-DF2, all of them were too strong. RPBE's error is mostly that of NH₃ and two alkanes, which it binds too weakly or not at all. In rev-vdW-DF2, 7 differences between them of over 0.2 eV (0.61 on average) were 25% off, and 100% had the right sign. So rev-vdW-DF2 missed our pass mark (0.2 eV and 25%, with differences under 50% off and 85% right in sign). Trends between faces are barely tested. No measured case had a halogen, a precursor or a large ligand, or was on Mo or a compound.", "That check is of clean faces. Among spectators only two values were checked, water's binding among O on Ru and CO's barrier to burning among O on Rh (with 0.44 of a layer, against the measured 0.5), and the mean absolute error was 0.18 eV (20% of the mean size) in rev-vdW-DF2, 0.33 (37%) in r²SCAN+rVV10, 0.18 (21%) in optB88-vdW and 0.27 (30%) in RPBE. These are too few for a pass.", "A lower arrangement may exist. A fragment that is no step's reactant has seldom had such a start.", "Of 161 random states and tops on covered faces, a search twice as long from another seed found one lower by over 0.1 eV for 29 (18%), by 1.12 eV at most, and only a higher one for 25. It found one for 1 of the 2 that had none.", "In 14 random cases with no spin in the narrower cells, VASP's r²SCAN+rVV10 gave the saddles' heights over their two ends within 0.008 eV of this program's on average (1.0% of their mean size), and 0.04 eV at worst."], "search": "The learned potential PET-MAD relaxed 68 starts, and then 48 changes to the lowest. Some were set aside, as it bonded to a spectator (17 starts); it broke up (3 starts). Another learned potential relaxed the lowest again. DFT relaxed 5 of the proposed structures.", "reaction": "2 H2O(g) + CH4(g) → COOH* + 3.5 H2(g)", "its_energy_eV": {"covered": {"rev-vdW-DF2": 1.66, "r²SCAN+rVV10": 1.65, "optB88-vdW": 1.6, "RPBE": 3.07, "range": "1.47 eV, 74% of their mean size (0.06 eV without RPBE)", "signs": "agree"}, "clean": {"rev-vdW-DF2": 0.97, "r²SCAN+rVV10": 1.05, "optB88-vdW": 0.89, "RPBE": 1.69}}, "rise_from_the_clean_face_eV": {"rev-vdW-DF2": 0.7, "r²SCAN+rVV10": 0.6, "optB88-vdW": 0.7, "RPBE": 1.38, "range": "0.78 eV, 92% of their mean size (0.10 eV without RPBE)", "signs": "agree"}, "in_rev-vdW-DF2": {"bonded": "O to 1 Rh; C to 1 Rh", "bonded_on_the_clean_face": "O to 1 Rh; C to 1 Rh", "bonds_to_the_slab_Å": {"O1–Rh(s)": [2.09], "C2–Rh(s)": [2.02]}, "own_bonds_Å": {"O1–C2": 1.26, "C2–O3": 1.31, "O3–H4": 1.0}, "bader_charge_e": -0.12, "bader_charges_e": {"O1": -1.03, "C2": 1.37, "O3": -1.08, "H4": 0.63}, "work_function_eV": {"the_layer_alone": 6.87, "with_it": 6.78}, "wavenumbers_cm-1": "98 166 216 310 367 514 671 737 1191 1304 1478 3223", "to_the_nearest_spectators_Å": ["H4–O(l) 1.72", "O1–C(l) 2.92", "H4–O(l) 3.03"], "structure_Å": "O1 0.00 0.00 1.14; C2 1.00 -0.77 1.18; O3 1.34 -1.22 2.36; H4 1.98 -1.97 2.27; Rh(s) -0.03 0.63 -0.85; Rh(s) 1.93 -1.10 -0.58; O(l) 2.48 -3.37 1.40; C(l) -2.66 0.85 0.30; O(l) 4.99 -1.64 2.50"}, "run_times": ["a search for a fragment's layers with the learned potential PET-MAD (116 atoms): 4,606 s on 16 vCPUs (AMD EPYC).", "anneals by molecular dynamics, and relaxations with a learned potential, and not DFT (92 atoms): 106 s on one shared H100.", "relaxations with a learned potential, and not DFT, 2 runs (92 to 96 atoms): 2 s each on one shared H100.", "rev-vdW-DF2 relaxation of a slab in our DFT code, 10 runs (92 to 96 atoms): 141 to 649 s each on 16 vCPUs (AMD EPYC, Intel Xeon).", "rev-vdW-DF2 single point on a slab in our DFT code, with a search for lower electronic states, 3 runs (92 to 96 atoms): 31 to 668 s each on 16 vCPUs (AMD EPYC).", "a search for a fragment's poses with the learned potential PET-MAD (76 atoms): 368 s on 16 vCPUs (AMD EPYC).", "a search for a fragment's poses among spectators with the learned potential PET-MAD (96 atoms): 1,002 s on 16 vCPUs (Intel Xeon).", "r²SCAN+rVV10 single point on a slab in our DFT code, with a search for lower electronic states, 2 runs (92 to 96 atoms): 217 to 538 s each on 16 vCPUs (AMD EPYC, Intel Xeon).", "optB88-vdW single point on a slab in our DFT code, with a search for lower electronic states, 2 runs (92 to 96 atoms): 63 to 137 s each on 16 vCPUs (AMD EPYC, Intel Xeon).", "RPBE single point on a slab in our DFT code, with a search for lower electronic states, 2 runs (92 to 96 atoms): 49 to 92 s each on 16 vCPUs (AMD EPYC).", "rev-vdW-DF2 force constants of an adsorbate by finite differences in our DFT code (96 atoms): 441 s on 16 vCPUs (AMD EPYC)."]}